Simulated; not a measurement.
{"formula": "SrTe2F10", "space_group": "C2/c", "property": "electronic permittivity and Born charges", "method": {"name": "HSE06 perturbation theory, with the ions held, on the structure from r²SCAN+rVV10", "program": "dft", "known_error": "In our tests of HSE06 on 19 crystals without moments, the electronic permittivity was typically 2% from the measured one, and at worst 35% too low."}, "notes": ["The indices and the reflectance, at normal incidence, hold well below the gap and above the vibrations, and the polarisability is by Clausius and Mossotti's relation. A single permittivity is a mean over directions, and the single index and the reflectance follow from the mean electronic permittivity. The principal indices are listed lowest first, and the birefringence is their spread.", "Tensors have x along a and y in the plane of a and b, and a Born tensor is that of the atom at its site's listed position, with a row for each direction of the field. An element's sites are numbered in the structure's order.", "The structure's stability wasn't tested in HSE06.", "The values leave out spin–orbit coupling.", "The remaining notes are on the crystal's structure and ground state.", "The gap of a halide in r²SCAN+rVV10 is typically 25 to 35% too narrow, by our tests."], "values": {"electronic_permittivity": 2.52, "refractive_index": 1.59, "principal_refractive_indices": [1.547, 1.592, 1.624], "birefringence": 0.077, "reflectance_below_the_gap": 0.052, "electronic_polarisability_Å3_per_formula_unit": 14.4, "electronic_permittivity_tensor": [[2.41, 0, 0.06], [0, 2.53, 0], [0.06, 0, 2.62]], "born_charges_e": [{"site": "Sr", "mean": 2.72, "tensor": [[2.74, 0, -0.02], [0, 2.75, 0], [0.09, 0, 2.67]]}, {"site": "Te", "mean": 4.4, "tensor": [[3.84, -0.64, 0.26], [-0.52, 4.43, 0.06], [0.19, 0.21, 4.94]]}, {"site": "F1", "mean": -0.98, "tensor": [[-1.31, -0.42, 0], [-0.39, -0.89, 0.03], [-0.05, -0.06, -0.74]]}, {"site": "F2", "mean": -1.26, "tensor": [[-0.94, -0.18, -0.56], [-0.22, -1.0, -0.48], [-0.74, -0.37, -1.86]]}, {"site": "F3", "mean": -1.17, "tensor": [[-1.42, -0.58, 0.49], [-0.84, -1.18, 0.49], [0.59, 0.4, -0.9]]}, {"site": "F4", "mean": -1.21, "tensor": [[-0.93, 0.4, 0.18], [0.16, -1.76, -0.51], [0.06, -0.62, -0.93]]}, {"site": "F5", "mean": -1.14, "tensor": [[-0.61, 0.21, -0.36], [0.04, -0.97, 0.74], [-0.09, 0.77, -1.84]]}]}, "structure": {"cell": {"a": 16.938, "b": 4.642, "c": 9.758, "beta": 110.91}, "sites": [["Sr", "4e", 0, 0.0509, 0.25], ["Te", "8f", 0.1578, 0.4648, 0.5598], ["F", "8f", 0.0587, 0.251, 0.5502], ["F", "8f", 0.0692, 0.4181, 0.8636], ["F", "8f", 0.1055, 0.2657, 0.1567], ["F", "8f", 0.1653, 0.1006, 0.4532], ["F", "8f", 0.2019, 0.2629, 0.7459]], "relaxed_in": "r²SCAN+rVV10", "starting_structure": "a calculated one from the Open Quantum Materials Database"}, "ground_state": {"method": "r²SCAN+rVV10", "program": "dft", "energy_above_hull_meV_per_atom": 0, "magnetic_order": "none"}, "notes_on_the_results": {"notes": ["Light that passes straight through the layers has indices of 1.592 and 1.596, which differ by 0.004."]}, "run_times": {"this_property": ["HSE06 single point (26 atoms, 10 k-points): 22 s on 16 vCPUs (Intel Xeon).", "HSE06 DFPT permittivity and Born charges with their ground state (26 atoms, 10 k-points, further k-points of its own for the field's response): 2.8 min on 16 vCPUs (Intel Xeon).", "Together these used 50 vCPU-minutes."]}}